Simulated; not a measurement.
{"formula": "CrPd14Bi", "space_group": "P4/mmm", "property": "magnetic ground state among collinear orders", "method": {"name": "r²SCAN", "program": "dft", "known_error": "On metals of V to Ni other than oxides and halides in our tests, it told rightly whether a magnet has a net moment or is an antiferromagnet in 82 of 96, made strong magnets' net moments 14% too large on average, and gave moments to 13 of 22 that have no magnetic order. Its competing phases and elements may have used any of our builds. Put on one zero, their energies agreed within 0.13 meV per atom in nine of ten, but about one magnetic run in fifty ended in another state."}, "notes": ["The moments are spins alone, and a site's is that within a sphere whose radius is about 0.4 of its atom's shortest bond.", "A label such as Pd1 counts that element's sites, in the structure's order.", "The values with spin–orbit coupling rest on a further run, with no atom moved and the spins started along c. All the others leave it out.", "The polarisation is averaged over about 0.1 eV.", "Moments that are too large can reverse the polarisation's sign, as they do in iron.", "r²SCAN puts the magnetic metals Cr, Fe and Co too low in energy beside many of their compounds, so one that has been made can seem unstable, most of all where that element is among its competing phases.", "In our tests r²SCAN made most magnetic metals' net moments too large, a few by over half. A weak moment can be several times too large, and even a large one may not be real."], "caution": "Some of these results are doubtful; see the notes after them.", "values": {"magnetic_order": "ferromagnetic", "kind_of_order_is_decided_in_this_method": false, "net_moment_μB_per_formula_unit": 2.93, "magnetisation_T": 0.14, "site_moments_μB": {"Cr": 3.42, "Pd1": 0.08, "Pd2": -0.21, "Pd3": -0.1, "Pd5": -0.06}, "spin_polarisation_at_fermi_level_percent": 28, "with_spin_orbit": {"sizes_of_spin_moments_μB": {"Cr": 3.42, "Pd": {"from": 0.02, "to": 0.2}}, "net_spin_moment_μB_per_formula_unit": 2.98}, "without_it_on_the_same_k_points": {"sizes_of_spin_moments_μB": {"Cr": 3.42, "Pd": {"from": 0.03, "to": 0.22}}, "net_spin_moment_μB_per_formula_unit": 2.75}, "list_of_orders": [{"order": "parallel spins", "energy_meV_per_magnetic_atom": 0}, {"order": "spins opposed in half of the Cr–Cr pairs at 5.61 Å and none at 7.84 Å", "energy_meV_per_magnetic_atom": 2.0}, {"order": "spins opposed in none of the Cr–Cr pairs at 5.61 Å and all at 7.84 Å", "energy_meV_per_magnetic_atom": 7.8}, {"order": "spins opposed in 1/4 of the Cr–Cr pairs at 5.61 Å and all at 7.84 Å", "energy_meV_per_magnetic_atom": 11.1}, {"order": "spins opposed in all of the Cr–Cr pairs at 5.61 Å and all at 7.84 Å", "energy_meV_per_magnetic_atom": 14.9}]}, "structure": {"cell": {"a": 5.61, "c": 7.838}, "sites": [["Cr", "1a", 0, 0, 0], ["Pd", "1b", 0, 0, 0.5], ["Pd", "1d", 0.5, 0.5, 0.5], ["Pd", "2e", 0, 0.5, 0.5], ["Pd", "2f", 0, 0.5, 0], ["Pd", "8r", 0.2458, 0.2458, 0.2516], ["Bi", "1c", 0.5, 0.5, 0]], "relaxed_in": "r²SCAN", "starting_structure": "a calculated one from the Alexandria database"}, "ground_state": {"method": "r²SCAN", "program": "dft", "energy_above_hull_meV_per_atom": 25}, "notes_on_the_results": {"notes": ["By their coarse meshes of k-points, the list's energies can be several meV off.", "The magnetic order is undecided, since the lowest states are too close to rank with confidence. One of them has opposed spins and no net moment, and the values are for another.", "This is the lowest state found from seven collinear starts. The list's distances and energies, per Cr, are from rougher runs with fewer k-points, on the structure relaxed from parallel spins. With the two compared states relaxed and with the full k-points, the best other state lies 3.9 meV per Cr higher. The list leaves out further states, from +12.7 up."]}}